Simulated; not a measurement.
{"formula": "Ca2MnWN4", "space_group": "Pmn2_1", "property": "Bader charges", "method": {"name": "r²SCAN, with Bader's analysis of the density", "program": "our DFT code", "known_error": "In our tests on over 100 crystals, our DFT code's and VASP's mean charges of an element differed by 0.01 e in the median, and by about 0.3 e at most, in perchlorates, where our DFT code's match a calculation with all the electrons."}, "notes": ["Sites are numbered by element in the order of the structure's list, and are given only where an element's atoms differ by 0.05 e or more.", "A Bader charge is not an oxidation state: in a salt it's usually smaller, and in an alloy it also counts how the atoms share the space.", "Our own script averages the atoms' charges, and gives any maximum of the density on a bond between two like atoms of a non-metal or metalloid to those atoms.", "The values leave out spin–orbit coupling.", "The remaining notes are on the crystal's structure and ground state.", "r²SCAN can choose the wrong magnetic order, or give one to a crystal that really has none."], "caution": "The crystal's structure or ground state is in some doubt; see the notes after the results.", "structure": {"cell": {"a": 7.095, "b": 6.337, "c": 5.435}, "sites": [["Ca", "4b", 0.2475, 0.1811, 0], ["Mn", "2a", 0, 0.3327, 0.4887], ["W", "2a", 0, 0.6608, 0.9772], ["N", "2a", 0, 0.3939, 0.119], ["N", "2a", 0, 0.628, 0.6397], ["N", "4b", 0.2266, 0.8079, 0.0504]], "relaxed_in": "r²SCAN", "starting_structure": "a calculated one from the Alexandria database"}, "values": {"mean_charges_e": {"Ca": 1.49, "Mn": 1.3, "W": 2.38, "N": -1.66}, "charges_of_unlike_sites_e": {"N1": -1.64, "N2": -1.61, "N3": -1.71}, "mean_basin_volumes_Å3": {"Ca": 13.1, "Mn": 13.0, "W": 12.7, "N": 17.6}}, "ground_state": {"method": "r²SCAN", "program": "our DFT code", "energy_above_hull_meV_per_atom": 21, "magnetic_order": "antiferromagnetic"}, "notes_on_the_results": {"notes": ["The remaining notes are on the crystal's structure and ground state.", "Without a U, the gap in r²SCAN of a compound with moments on an open d shell can be several times too narrow."]}, "run_times": {"this_property": ["Our DFT code, r²SCAN single point with Bader charges (32 atoms, 90 k-points, spin-polarised): 61 s on 16 vCPUs (AMD EPYC)."]}}